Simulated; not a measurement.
{"material": "amorphous Zr₃₇Hf₂₇Ti₁₉La₁₇ oxide", "nominal_atomic_percent": {"Hf": 9.26, "La": 5.83, "O": 65.69, "Ti": 6.52, "Zr": 12.69}, "how_its_cells_were_made": "The learned potential PET-MAD-S 1.6 cooled 6 melts of about 102 atoms (starting temperature 4300 to 4500 K) at 94 to 99 K/ps, with its pressure corrected to DFT's, to 45% of their starting temperature, and then to 300 K in a few ps. VASP, in r²SCAN+rVV10 without spin, then relaxed each glass's atoms and volume at 0 K. Springs kept the hot anions from pairing. So fast a quench leaves more disorder than a real glass has, and the composition may really crystallise or unmix.", "cells": 6, "density": {"method": "The volume that VASP's r²SCAN+rVV10 gave after the learned potential's quench.", "known_error": "It was 4% from the measured density (root mean square) in 45 oxide glasses and dense films.", "g_per_cm3": 6.45}, "thermal_conductivity": {"method": "Calculated by the harmonic theory of Allen and Feldman, in r²SCAN+rVV10 without spin, by our plane-wave PAW DFT code. That relaxed each cell's atoms again at its volume, to 0.003 eV/Å, and found its force constants by perturbation theory, at 500 eV and Γ. They were interpolated to 4×4×4 wavevectors, with the long-ranged forces of the Born charges. A mode's diffusivity sums its couplings to the others by the heat flux, and we gave that sum's delta function a Gaussian's standard deviation of 1.1 meV, which is four spacings of the lower half of the modes. The modes have Bose–Einstein statistics, and the structure is frozen at every temperature. Anharmonicity, the long free paths of sound waves, any electrons' heat and a film's interfaces are left out.", "known_error": "It usually reads low, and it failed its check on films. For about 55 bulk oxide glasses at room temperature, it gave a median 0.8 of the measured value, and 0.65 to 1.1 for eight in ten. About a quarter of those were measured as diffusivities, which we multiplied by our own heat capacities. For 19 oxide and nitride films the median was 0.8 too, but that range was 0.5 to 1.6, and it predicted the changes between one laboratory's films no better than assuming none. In–Zn and In–Ga–Zn oxides read 0.45 to 0.75, and no oxide of Hf or Zr could be checked. Other temperatures are nearly unchecked, and the cold values can be much lower still, as Si₃N₄'s was at 100 K.", "numerical_tests": "In tests on three to fourteen oxide cells each, other k-points, a higher cutoff or HSE06 moved the value at 300 K by under 2%. Twice the atoms moved Al₂O₃'s by 2%, and SiO₂'s by −1 ± 8%. VASP's force constants, with our own sum, agreed within 3% in two cells.", "cautions": ["Some of these results are doubtful; see the notes after them."], "at_300_k_w_per_m_k": 0.872, "its_standard_error_over_the_cells": 0.02, "by_cell_at_300_k_w_per_m_k": {"1": 0.929, "2": 0.862, "3": 0.869, "4": 0.875, "5": 0.798, "6": 0.902}, "thermal_diffusivity_at_300_k_mm2_per_s": 0.353, "by_temperature_w_per_m_k": {"100 K": 0.42, "150 K": 0.592, "200 K": 0.719, "250 K": 0.809, "300 K": 0.872, "400 K": 0.951, "500 K": 0.994, "600 K": 1.02}, "notes_on_the_results": {"cautions": ["In cell 2, some interpolated modes away from Γ are imaginary, and are left out."]}}, "minimum_thermal_conductivity": {"method": "Cahill and Pohl's formula, for comparison, with the speeds of sound from Voigt's averages of VASP's r²SCAN+rVV10 elastic constants. For those a learned potential proposed how the ions follow a strain.", "known_error": "For about 75 oxides and nitrides, the value at 300 K was a median 1.0 times the measured one, and 0.7 to 1.6 for eight in ten. Such cells' Young's moduli average about a fifth under the measured ones, so the speeds are probably a tenth low.", "longitudinal_and_transverse_speeds_km_per_s": [5.31, 2.71], "at_300_k_w_per_m_k": 0.96, "at_high_temperature_w_per_m_k": 1.1}, "thermodynamics": {"method": "Our harmonic sums over the same r²SCAN+rVV10 modes of our DFT code, at constant volume.", "known_error": "They weren't checked against measurements. They leave out anharmonicity, expansion, the glass transition and the configurational entropy.", "heat_capacity_j_per_g_k": {"100 K": 0.156, "150 K": 0.238, "200 K": 0.302, "250 K": 0.349, "300 K": 0.383, "400 K": 0.425, "500 K": 0.449, "600 K": 0.464}, "vibrational_entropy_at_300_k_j_per_k_and_mole_of_atoms": 20.0, "zero_point_energy_mev_per_atom": 66.7}, "vibrations": {"method": "Our sums over the same harmonic r²SCAN+rVV10 modes and Allen–Feldman diffusivities of our DFT code, with the cells pooled. A participation ratio is 1 where all atoms share a mode's energy equally.", "known_error": "They weren't checked against measurements. In four cells of various glasses, VASP's wavenumbers agreed within about 5 cm⁻¹ (root mean square). So small a cell describes the lowest band poorly, and overstates a localised mode's participation ratio.", "columns": ["per cent of the modes", "their mean diffusivity in mm²/s", "per cent of the conductivity at 300 K", "their mean participation ratio at Γ", "per cent of the infrared intensity at Γ, by the Born charges of every cell"], "by_wavenumber_per_cm": {"0 to 50": [1.7, 0.897, 5.5, 0.14, 0.2], "50 to 100": [7.2, 0.516, 13.7, 0.21, 1.0], "100 to 150": [9.4, 0.41, 13.8, 0.26, 2.1], "150 to 200": [8.8, 0.357, 11.0, 0.37, 4.6], "200 to 250": [8.6, 0.318, 9.2, 0.41, 6.6], "250 to 300": [8.7, 0.309, 8.6, 0.41, 12.6], "300 to 350": [8.0, 0.316, 7.6, 0.41, 13.3], "350 to 400": [7.7, 0.314, 6.9, 0.39, 13.0], "400 to 450": [7.3, 0.316, 6.1, 0.37, 11.8], "450 to 500": [7.0, 0.303, 5.2, 0.35, 10.7], "500 to 550": [6.5, 0.286, 4.1, 0.31, 7.6], "550 to 600": [5.5, 0.273, 3.1, 0.29, 5.9], "600 to 650": [3.4, 0.278, 1.8, 0.29, 3.4], "650 to 700": [3.2, 0.275, 1.4, 0.28, 2.1], "700 to 750": [3.3, 0.259, 1.3, 0.22, 2.0], "750 to 800": [2.1, 0.188, 0.5, 0.14, 1.4], "800 to 850": [1.4, 0.114, 0.2, 0.07, 1.3], "850 to 900": [0.4, 0.101, 0.0, 0.04, 0.4]}}, "dielectric_response": {"method": "Perturbation theory in r²SCAN+rVV10 by our DFT code, on a shifted 2×2×2 mesh, with the ions' part from the harmonic modes at Γ. One soft mode can dominate that part in a cell, so these are medians over every cell.", "known_error": "These weren't themselves checked against measurements. In 356 oxide cells both constants were a median 2% above those of a method in VASP, whose static constant erred by about 25% against measured oxides. That one was 1.6 to 1.8 times too high for five of nine films with much La or Zr, and only 0.4 to 0.6 of the four highest measured constants, those of Nb₂O₅, SrTa₂O₆, LaLuO₃ and a bismuth borate.", "electronic_dielectric_constant": 4.68, "static_dielectric_constant": 25.3, "mean_born_charges_e": {"Hf": 5.05, "La": 4.39, "O": -2.56, "Ti": 4.69, "Zr": 5.09}}, "run_times": ["r²SCAN+rVV10 relaxation, perturbation theory with a field and Allen–Feldman sums in our DFT code, 6 runs (99 to 102 atoms): 670 to 810 s each on 16 vCPUs (AMD EPYC)."]}